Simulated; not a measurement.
{"formula": "Cu5Sn", "space_group": "Cmmm", "property": "orbital make-up of the electronic states", "method": {"name": "r²SCAN, with Löwdin's projections of the states", "program": "our DFT code", "known_error": "In our tests on 61 crystals, our DFT code and VASP agreed within 0.05 eV on a centre and 1 point on a share nine times in ten, but another choice of orbitals often changes a share by 10 to 60% of itself, and typically moves a centre by 0.1 eV, or by 0.3 for an early metal's d and 0.7 for a metal's p."}, "notes": ["Our DFT code projects the states on free atoms' orbitals, made orthogonal by Löwdin's method, and our own script averages over energy, so counts and shares are approximate.", "A shell's centre is the mean energy of the middle 80% of its filled states, over all its element's atoms, and its marks are the means around their 10% and 90% points. Its count includes its share of the bonds, so a formally empty shell has one too.", "Energies are from the Fermi level, and states are counted down to −12 eV, or −17 for Sn 5s and Sn 5p. A shell may have gaps between its marks, so its centre is a mean and needn't be a level. Weight in a distant band can pull a mark far out, and the centre too.", "Densities of states are of both spins, and are converged to about 5%, except beside narrow peaks and in dips. Those at the Fermi level are averaged over about 0.1 eV, so beside a steep edge they take in its tail.", "The rest of the states lies in shells that aren't named, such as most elements' outer s, or in no orbital, as between the atoms. Most metals' empty p shells aren't projected on, so their neighbours' counts and shares take in part of that weight.", "These states are calculated without spin–orbit coupling, which would split Sn 5p.", "The remaining notes are on the crystal's structure and ground state.", "r²SCAN puts grey tin, the reference for Sn, about 0.1 eV per atom too far below white tin, the metal (against the real difference in Mehl et al., arXiv:2010.07168). So a metal's formation energy can be about 0.1 eV too high for each Sn atom, as our fit to measured intermetallics also finds, with a wide scatter. That changes its energy above the hull only where elemental Sn is a competing phase."], "values": {"filled_shells": {"Cu 3d": {"electrons_per_atom": 9.8, "centre_eV": -3.23, "lower_mark_eV": -4.6, "upper_mark_eV": -2.1}, "Sn 5s": {"electrons_per_atom": 1.5, "centre_eV": -8.15, "lower_mark_eV": -10.8, "upper_mark_eV": -1.6}, "Sn 5p": {"electrons_per_atom": 3.3, "centre_eV": -4.26, "lower_mark_eV": -7.3, "upper_mark_eV": -0.7}}, "states_at_the_fermi_level_per_eV_per_atom": 0.27, "mean_states_per_eV_per_atom_in_ranges_from_the_fermi_level": {"−1.5 to 0 eV": 0.36, "−0.3 to 0 eV": 0.29, "0 to 0.3 eV": 0.27, "0 to 1.5 eV": 0.24}, "shares_at_the_fermi_level_percent": {"Sn 5p": 29, "Cu 3d": 27, "Sn 5s": 4, "the rest": 39}, "states_at_the_fermi_level_per_eV_per_atom_of_its_element": {"Cu 3d": 0.09, "Sn 5s": 0.073, "Sn 5p": 0.48}}, "structure": {"cell": {"a": 3.842, "b": 10.754, "c": 3.818}, "sites": [["Cu", "2a", 0, 0, 0], ["Cu", "4i", 0, 0.3244, 0], ["Cu", "4j", 0, 0.1727, 0.5], ["Sn", "2c", 0.5, 0, 0.5]], "relaxed_in": "r²SCAN", "starting_structure": "a calculated one from the Alexandria database"}, "ground_state": {"method": "r²SCAN", "program": "our DFT code", "energy_above_hull_meV_per_atom": 51, "magnetic_order": "none"}, "notes_on_the_results": {"notes": ["Within 1.5 eV of the Fermi level the density of states, per eV and atom and averaged over about 0.1 eV, is highest (0.43) at −1.15 eV. Within 1.5 eV of the Fermi level it is lowest (0.22) at +1.15 eV.", "The remaining notes are on the crystal's structure and ground state.", "Another structure of this formula, one from our own calculations in space group P-62m, lies 9 meV per atom below the crystal."]}, "run_times": {"this_property": ["Our DFT code, r²SCAN single point with density of states (6 atoms, 900 k-points, 5,508-point k-mesh for the density of states): 33 s on 16 vCPUs (Intel Xeon)."]}}